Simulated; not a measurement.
{"formula": "CaSiP2", "space_group": "I-42d", "property": "relaxed structure and formation energy", "method": {"name": "r²SCAN", "program": "dft", "known_error": "On compounds other than oxides and halides in our tests, it missed measured formation enthalpies by 0.06 eV per atom and volumes by 1.6% on average. Its competing phases and elements may have used any of our builds. Put on one zero, their energies agreed within 0.13 meV per atom in nine of ten, but about one magnetic run in fifty ended in another state."}, "notes": ["A learned potential took the relaxation's first steps, and DFT finished it. No distortion of lower symmetry was looked for, except any that an order of spins or orbitals brings, so the crystal may be unstable against one.", "The hull is built from a list of measured and predicted phases of these elements, in the same method. Most of those were relaxed by a learned potential and then loosely by DFT, which in a few left the potential's cell as it was.", "The formation energy is relative to fcc Ca, diamond Si and black P (measured enthalpies usually start from red P or else from white P, which lies higher).", "The gap in r²SCAN is typically 20 to 30% too narrow, by our tests."], "values": {"formation_energy_eV_per_atom": -0.796, "energy_above_hull_meV_per_atom": 27, "cohesive_energy_eV_per_atom": 4.18, "band_gap_eV": 1.64, "gap_is_direct": false, "least_direct_gap_eV": 1.83, "density_g_per_cm3": 2.49, "volume_Å3_per_atom": 21.66, "magnetic_order": "none", "dimensions_of_bonding": 3, "is_polar": false, "nearest_neighbours_Å": {"Si–P": 2.24, "Ca–P": 2.9}, "neighbours": {"Ca": "8 P (4 at 2.90 and 4 at 3.60 Å)", "Si": "4 P at 2.24 Å [SiP₄ tetrahedron, angles 101 to 127°]", "P": "2 Si at 2.24 Å (119° apart) and 4 Ca (2 at 2.90 and 2 at 3.60 Å)"}, "shortest_distances_of_other_pairs_Å": {"Ca–Ca": 3.85, "Ca–Si": 3.85, "Si–Si": 3.85}, "lowest_mixture_of_other_formulas": [{"formula": "Ca3Si2P4", "space_group": "P2_1/c", "share_of_atoms": 0.585, "formation_energy_eV_per_atom": -1.041, "structure_is_from": "the Materials Project"}, {"formula": "Ca3Si8P14", "space_group": "P2_1/c", "share_of_atoms": 0.375, "formation_energy_eV_per_atom": -0.489, "structure_is_from": "the Materials Project"}, {"formula": "CaP3", "space_group": "P-1", "share_of_atoms": 0.04, "formation_energy_eV_per_atom": -0.753, "structure_is_from": "the Materials Project"}], "energy_above_that_mixture_meV_per_atom": 27}, "structure": {"cell": {"a": 6.594, "c": 7.969}, "sites": [["Ca", "4a", 0, 0, 0], ["Si", "4b", 0, 0, 0.5], ["P", "8d", 0.3278, 0.25, 0.125]], "relaxed_in": "r²SCAN", "before_relaxation": {"source": "a calculated one from the Alexandria database", "space_group": "I-42d", "cell": {"a": 6.621, "c": 7.965}, "sites": [["Ca", "4a", 0, 0, 0], ["Si", "4b", 0, 0, 0.5], ["P", "8d", 0.3269, 0.25, 0.125]]}}, "notes_on_the_results": {"notes": ["Through its 8 P, Ca shares faces with 4 Ca, edges with 6 Si, and corners with 12 Ca and 4 Si. Through its 4 P, Si shares edges with 6 Ca, and corners with 4 Ca and 4 Si (Si–P–Si 119°).", "Another structure of this formula, one from the Materials Project in space group P4_12_12, lies 13 meV per atom below the crystal. That structure has a formation energy of −0.809 eV per atom and 21.2 Å³ per atom, and is listed with 64 atoms in its primitive cell. On its own mesh of k-points, that structure's gap is 1.3 eV in r²SCAN. The Materials Project or the COD lists a sample in that space group.", "The relaxed crystal is itself among the listed phases, one built by analogy with a form of MgSiP₂.", "No moments survive from a start with parallel spins.", "The band gap is indirect, from Γ to a point near k = (0.67, 0, 0). The least direct gap lies at Γ. Here k is in the reciprocal axes of the conventional cell."]}, "run_times": {"relaxation_and_ground_state": ["The learned potential PET-MAD, first guess at the structure, which DFT may not use (8 atoms): 11 s on 4 vCPUs (Intel Xeon).", "r²SCAN single point, 2 runs (8 atoms): 8 s (75 k-points, spin-polarised) and 12 s (6×6×6 k-mesh) on 4 vCPUs (AMD EPYC).", "r²SCAN relaxation (8 atoms, 75 k-points, 4 steps): 9 s on 4 vCPUs (AMD EPYC).", "r²SCAN single point with band energies, 3 runs (8 atoms, 75 k-points): from 10 s (bands at 60 k-points) to 16 s (bands at 31 k-points) on 4 vCPUs (AMD EPYC), summing to 37 s.", "Together these used 5.1 vCPU-minutes."]}}